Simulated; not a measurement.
{"formula": "Ti2Fe", "space_group": "Cmcm", "property": "orbital make-up of the electronic states", "method": {"name": "r²SCAN, with Löwdin's projections of the states", "program": "our DFT code", "known_error": "In our tests on 61 crystals, our DFT code and VASP agreed within 0.05 eV on a centre and 1 point on a share nine times in ten, but another choice of orbitals often changes a share by 10 to 60% of itself, and typically moves a centre by 0.1 eV, or by 0.3 for an early metal's d and 0.7 for a metal's p."}, "notes": ["Our DFT code projects the states on free atoms' orbitals, made orthogonal by Löwdin's method, and our own script averages over energy, so counts and shares are approximate.", "A shell's centre is the mean energy of the middle 80% of its filled states, over all its element's atoms, and its marks are the means around their 10% and 90% points. Its count includes its share of the bonds, so a formally empty shell has one too.", "Energies are from the Fermi level, and states are counted down to −12 eV, or −17 for Ti 3d. A shell may have gaps between its marks, so its centre is a mean and needn't be a level. Weight in a distant band can pull a mark far out, and the centre too.", "Densities of states are of both spins, and are converged to about 5%, except beside narrow peaks and in dips. Those at the Fermi level are averaged over about 0.1 eV, so beside a steep edge they take in its tail.", "The rest of the states lies in shells that aren't named, such as most elements' outer s, or in no orbital, as between the atoms. Most metals' empty p shells aren't projected on, so their neighbours' counts and shares take in part of that weight.", "The remaining notes are on the crystal's structure and ground state.", "r²SCAN puts the magnetic metals Cr, Fe and Co too low in energy beside many of their compounds, so one that has been made can seem unstable, most of all where that element is among its competing phases.", "r²SCAN can give a metal moments that are too large, or that the real one lacks, and can choose the wrong order."], "values": {"filled_shells": {"Ti 3d": {"electrons_per_atom": 3.0, "centre_eV": -1.78, "lower_mark_eV": -3.3, "upper_mark_eV": -0.5}, "Fe 3d": {"electrons_per_atom": 7.0, "centre_eV": -1.98, "lower_mark_eV": -3.2, "upper_mark_eV": -0.9}}, "states_at_the_fermi_level_per_eV_per_atom": 0.71, "mean_states_per_eV_per_atom_in_ranges_from_the_fermi_level": {"−1.5 to 0 eV": 1.16, "−0.3 to 0 eV": 0.64, "0 to 0.3 eV": 0.74, "0 to 1.5 eV": 1.1}, "shares_at_the_fermi_level_percent": {"Ti 3d": 67, "Fe 3d": 18, "the rest": 16}, "states_at_the_fermi_level_per_eV_per_atom_of_its_element": {"Ti 3d": 0.71, "Fe 3d": 0.38}}, "structure": {"cell": {"a": 3.053, "b": 13.014, "c": 4.347}, "sites": [["Ti", "4c", 0, 0.0771, 0.25], ["Ti", "4c", 0, 0.7716, 0.25], ["Fe", "4c", 0, 0.4217, 0.25]], "relaxed_in": "r²SCAN", "starting_structure": "a calculated one from the Open Quantum Materials Database"}, "ground_state": {"method": "r²SCAN", "program": "our DFT code", "energy_above_hull_meV_per_atom": 34, "magnetic_order": "antiferromagnetic"}, "notes_on_the_results": {"notes": ["Within 1.5 eV of the Fermi level the density of states, per eV and atom and averaged over about 0.1 eV, is highest (1.82) at the lower end of that range. Within 1.5 eV of the Fermi level it is lowest (0.61) at −0.20 eV."]}, "run_times": {"this_property": ["Our DFT code, r²SCAN single point with density of states (12 atoms, 288 k-points, 1,575-point k-mesh for the density of states, spin-polarised): 40 s on 16 vCPUs (AMD EPYC)."]}}